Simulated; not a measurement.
{"formula": "Rb3BiSe3", "space_group": "P2_13", "property": "band gap under pressure", "method": {"name": "r²SCAN+rVV10, from cells of slightly less and more volume with the shape and atoms relaxed, at 0 K", "program": "dft", "known_error": "In our tests of r²SCAN on nine mostly stiff crystals without moments, the gap's dE/d ln V was on average 1.0 eV from the measured one and its dE/dP 7 meV per GPa, though a soft crystal's error per GPa can be many times that."}, "notes": ["The slopes leave out spin–orbit coupling, which can change them.", "The remaining notes are on the crystal's structure and ground state.", "Without spin–orbit coupling, the gap in r²SCAN+rVV10 of a compound of Pb, Bi or Po can be far wider than the real one, as it is in PbTe and Bi₂Te₃.", "With spin–orbit coupling a gap in r²SCAN+rVV10 is usually too narrow, so it needn't be nearer the real one than the gap without."], "caution": "Some of these results are doubtful; see the notes after them.", "structure": {"cell": {"a": 10.08}, "sites": [["Rb", "4a", 0.07, 0.07, 0.07], ["Rb", "4a", 0.3141, 0.3141, 0.3141], ["Rb", "4a", 0.8239, 0.8239, 0.8239], ["Bi", "4a", 0.5343, 0.5343, 0.5343], ["Se", "12b", 0.0015, 0.2177, 0.3893]], "relaxed_in": "r²SCAN+rVV10", "starting_structure": "a calculated one from the Materials Project"}, "values": {"gap_slope_with_pressure_meV_per_GPa": -11.0, "gap_slope_with_log_volume_eV": 0.16, "least_direct_gap_slope_with_log_volume_eV": 0.14, "hydrostatic_bulk_modulus_GPa": 14.4}, "ground_state": {"method": "r²SCAN+rVV10", "program": "dft", "energy_above_hull_meV_per_atom": 0, "band_gap_eV": 2.4, "band_gap_with_spin_orbit_eV": 2.07, "magnetic_order": "none"}, "notes_on_the_results": {"notes": ["With 2% less and more volume (steps of 0.02 in ln V), and the shape and atoms relaxed, the pressure changes by +0.30 and −0.28 GPa, which is a bulk modulus of 14.4 GPa.", "The r²SCAN+rVV10 gap changes by −4 meV when squeezed and by +3 meV when stretched, so dE/d ln V is 0.16 eV and dE/dP is −11.0 meV per GPa.", "The gap stays direct, so the least direct gap has nearly the same slope.", "A slope of under 1 eV in the volume is within the method's error, so even its sign is unsure.", "The remaining notes are on the crystal's structure and ground state.", "The ground state's band edges weren't searched for again with spin–orbit coupling, so its gap with that may be too wide."]}, "run_times": {"this_property": ["r²SCAN+rVV10 relaxation in a fixed cell, 3 runs (28 atoms, 54 k-points): from 22 s (1 step) to 66 s (5 steps) on 16 vCPUs (AMD EPYC), summing to 2.4 min.", "r²SCAN+rVV10 single point with band energies, 3 runs (28 atoms, 3×3×3 k-mesh, bands at 28 k-points): 42 to 46 s each on 16 vCPUs (AMD EPYC), summing to 2.2 min.", "Together these used 73 vCPU-minutes."]}}